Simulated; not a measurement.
{"formula": "Rb3HTe2O8", "space_group": "C2/m", "property": "refractive index and optical absorption", "method": {"name": "r²SCAN by independent particles, moved to HSE06's gap, without excitons, local fields, phonons or spin–orbit coupling", "program": "dft", "known_error": "In our tests on 54 crystals with direct gaps over 1.2 eV, it missed the refractive index measured below the gap by 3% on average, while Abbe numbers were about a quarter too high, and absorption near the edge was often only half the measured."}, "notes": ["If p, d or f levels of Te form a band edge, spin–orbit coupling mixes them, which can brighten a weak or forbidden transition, though not one that parity forbids, and can shrink the spread between polarisations.", "The remaining notes are on the crystal's structure and ground state.", "The gap in r²SCAN is typically 20 to 30% too narrow, by our tests."], "values": {"refractive_index_at_long_wavelengths": 1.66, "electronic_permittivity": 2.75, "refractive_index_at_589_nm": 1.68, "refractive_index_at_589_nm_by_polarisation": {"nearly perpendicular to the ab plane": 1.64, "along b": 1.69, "at 4° from a": 1.72}, "birefringence_at_long_wavelengths": 0.076, "birefringence_at_589_nm": 0.081, "abbe_number": 36, "onset_of_direct_absorption_at_1_per_μm_eV": 4.83, "onset_above_band_gap_eV": 0.27, "onset_of_direct_absorption_at_10_per_μm_eV": 5.33, "direct_absorption_at_589_nm_per_μm": 0, "efficiency_of_an_ideal_solar_cell_0.5_μm_thick_by_direct_absorption_percent": 0.0}, "structure": {"cell": {"a": 10.999, "b": 6.303, "c": 8.402, "beta": 114.91}, "sites": [["Rb", "2a", 0, 0, 0], ["Rb", "4i", 0.1973, 0, 0.6004], ["H", "2b", 0, 0.5, 0], ["Te", "4i", 0.4244, 0, 0.2363], ["O", "4i", 0.2689, 0, 0.2609], ["O", "4i", 0.3886, 0, 0.9978], ["O", "8j", 0.0218, 0.2608, 0.3201]], "relaxed_in": "r²SCAN", "starting_structure": "a calculated one, made by putting other elements into a structure from the Materials Project or the Crystallography Open Database and relaxing it with the learned potential PET-OMat"}, "ground_state": {"method": "r²SCAN", "program": "dft", "energy_above_hull_meV_per_atom": 57, "magnetic_order": "none"}, "notes_on_the_results": {"notes": ["Every transition is moved up by 1.22 eV, which makes the least direct gap 4.58 eV, as in HSE06. The band gap in HSE06 is 4.56 eV, and without phonons nothing is absorbed between the two.", "The transition across r²SCAN's least direct gap, at Γ, is forbidden or nearly so: its Kane energy 2|p|²/m is under 0.01 eV. The first transition at that point whose mean Kane energy is 1 eV or more lies 0.67 eV higher.", "Some polarisation reaches 1 per μm at 4.77 eV, and at 5.06 eV all of them do, a spread of 0.28 eV. The first polarisation lies at 22° from c and the last at 37° from a, 80° apart.", "Up to 12 eV, the mean ε₂, smoothed by 0.1 eV, has peaks of 2.4 at 6.1 eV, 3.5 at 9.2 eV and 2.3 at 11.5 eV.", "The onsets share the error of HSE06's gap. In our tests on crystals other than halides to which it gave 4 to 6 eV, HSE06 missed 14 measured band gaps by 0.4 eV on average, nearly always too narrow, and 28 edges of absorption by as much, either way."]}, "run_times": {"this_property": ["HSE06 single point with band energies (14 atoms, 18 k-points, bands at 4 k-points): 13 s on 16 vCPUs (Intel Xeon).", "r²SCAN single point with independent-particle optics (14 atoms, 72 k-points, 36-point k-mesh for the optics, 106 bands, k·p interpolation between the k-points): 52 s on 4 vCPUs (Intel Xeon).", "r²SCAN single point with independent-particle optics (14 atoms, 72 k-points, 1 k-point for the optics, 26 empty bands): 25 s on 4 vCPUs (Intel Xeon).", "Together these used 8.6 vCPU-minutes."]}}